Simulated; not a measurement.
{"material": "amorphous SiO₂/largely crystalline HfO₂ with an oxide layer of 75% Ca and 25% Nb", "family": "dipole layers between amorphous silica and largely crystalline hafnia", "design": {"dopant": "Nb", "codopant": "Ca", "share": 75}, "added_cations_1e14_per_cm2": {"Ca": 5.44, "Nb": 1.81}, "method": "Learned potentials made this structure. NEP89 quenched the two films, and PET-MAD relaxed them, and then, with every mass set to 25 u, melted the middle of the stack at 5000 K, held it at 3200 K for 4.5 ps, cooled it to 1400 K in 9 ps and then to 100 K, and relaxed it. r²SCAN at 500 eV (PAW, Γ point, dipole correction) then relaxed it for up to 12 steps, towards 0.12 eV/Å. Atoms tagged 0 stayed where the potentials put them, and those tagged 2 moved as one body. The undoped stacks' and crystalline oxides' values were calculated beforehand in the DFT code, with the same PAW files. A threshold shift is the vacuum step of a blank, which is the same stack with a layer of HfO₂, less this stack's.", "check_against_measurements": "This method missed its check: for six elements, differences between mean shifts were 0.32 V off, where 0.25 was allowed and predicting no change gives 0.44. That supports a large change's direction, and not its size. The other quantities are unchecked. No measured shift was compared for Ca. No measured shift was compared for Nb.", "limits": "There is no silicon channel, gate metal or fixed charge, and the layer was put at the interface by hand. The potentials have no explicit long-range electrostatics. PET-MAD's energies favour large dipoles more than r²SCAN's do, so it probably exaggerates differences between layers. The slab's free faces can set its gap. The melt's height is fixed by an assumed volume for each oxide, which the added thickness mostly repeats.", "note": "This is one small glass. Its step scatters from glass to glass by 0.6 to 1.2 V, depending on the layer, so only the mean of many is a prediction. A state's shares are as the DFT code divides it among the atoms, and another division would give other shares.", "zero_of_the_shifts": "The blank only adds HfO₂ to HfO₂, which should shift nothing, yet its vacuum step lies 0.26 ± 0.05 V from that of the stack with no layer, for an unknown cause. So the zero of these shifts is unsure by about that much, and those from the blank were mostly more negative than the measured ones.", "threshold_shift_of_all_cells_V": {"mean": -0.777, "standard_error": 0.077, "cells": 128, "mean_from_the_stack_with_no_layer": -0.513}, "r2SCAN": {"vacuum_step_hafnia_less_silica_eV": -0.279, "slab_gap_eV": 3.723, "highest_filled_state_shares": {"Si": 0.0, "O": 0.95, "Hf": 0.04, "Ca": 0.0, "Nb": 0.0}, "lowest_empty_state_shares": {"Si": 0.0, "O": 0.35, "Hf": 0.08, "Ca": 0.02, "Nb": 0.54}, "threshold_shift_V": -1.813, "largest_force_left_eV_per_angstrom": 0.779, "dopants": {"Ca": {"effective_coordination_number": 5.25, "oxygen_bond_angstrom": 2.344, "share_of_its_oxygens_on_Si": 0.53, "share_of_its_oxygens_on_Hf": 0.6}, "Nb": {"effective_coordination_number": 4.74, "oxygen_bond_angstrom": 1.946, "share_of_its_oxygens_on_Si": 0.0, "share_of_its_oxygens_on_Hf": 0.9}}, "Si_O_Si_bridges": 41, "oxygens_on_one_Si": 14, "O_O_bonds": 0}, "structure_from_the_learned_potentials": {"cell_angstrom": [10.5, 10.5, 29.0], "elements": "Si O Si Si Si O O O O Si O O Si O O O O O Si O O Si O O Si Si O Si O Si O O O O Si O O Si O Si O O O Si Si O Si Si Si O Si O O O Si O O O O O O O O Si O O O O O Si O O O Hf Hf Hf Hf Hf Hf O Hf O Hf O O O O O Hf Hf O O O O Hf O O O Hf O O O O O Hf O O O O Hf Hf Hf Hf O O O O O O O O Hf O Hf O O O Hf O O O O Hf O O O O Hf O Hf O O Hf O Ca Ca Ca O O O Nb O O O O O O Nb Ca O O Ca Ca", "tags": "1111011000111011111000110010011000100100011110010011110001100100001101111212212111112121222112222111121212112122121122111121122111221122222212221111111111111111111", "positions_angstrom": [[9.372, 8.172, 11.974], [0.07, 9.184, 12.204], [5.112, 5.384, 11.965], [2.307, 7.308, 9.577], [8.864, 7.868, 6.432], [10.344, 2.134, 12.128], [1.49, 6.213, 10.464], [5.533, 2.681, 6.769], [7.373, 4.471, 6.129], [2.384, 2.802, 8.985], [5.562, 3.514, 14.879], [9.262, 3.822, 10.378], [6.768, 3.799, 13.912], [10.433, 10.126, 8.66], [4.334, 10.162, 10.521], [9.123, 1.342, 9.905], [8.728, 8.278, 10.492], [3.496, 1.977, 9.826], [7.728, 7.492, 9.437], [9.747, 3.645, 5.48], [7.304, 3.575, 8.573], [9.928, 2.061, 5.86], [6.515, 4.919, 12.693], [8.166, 8.525, 13.058], [4.35, 5.27, 8.889], [6.373, 3.944, 7.28], [2.565, 8.446, 10.681], [0.784, 9.171, 7.648], [3.167, 4.187, 8.77], [1.012, 6.093, 12.038], [1.885, 6.869, 13.135], [6.188, 0.344, 5.75], [8.029, 0.079, 7.596], [1.421, 7.861, 8.334], [10.125, 2.431, 10.578], [2.064, 2.247, 7.522], [4.922, 0.519, 8.103], [6.172, 1.48, 12.134], [10.311, 8.581, 6.511], [8.949, 4.845, 6.262], [3.718, 6.763, 8.969], [3.533, 9.673, 12.891], [2.948, 7.943, 15.489], [8.509, 4.538, 9.118], [4.746, 0.962, 9.652], [1.906, 10.106, 6.965], [2.13, 1.106, 6.388], [7.88, 10.047, 13.678], [5.07, 1.144, 6.603], [5.334, 5.141, 7.621], [3.658, 0.598, 13.79], [4.966, 6.935, 12.539], [5.979, 1.611, 10.508], [7.979, 5.899, 9.75], [7.746, 10.481, 5.99], [3.649, 1.097, 5.805], [9.071, 6.394, 5.757], [5.108, 5.072, 10.355], [7.113, 2.561, 12.842], [9.815, 1.931, 7.49], [0.899, 1.515, 5.39], [4.699, 1.493, 12.844], [9.45, 4.824, 7.819], [9.256, 0.728, 8.428], [8.181, 7.773, 7.917], [7.981, 8.925, 5.55], [5.696, 8.136, 16.545], [6.921, 0.067, 12.392], [8.751, 1.072, 5.273], [2.933, 9.839, 11.346], [6.251, 7.909, 9.716], [1.07, 2.811, 9.901], [1.393, 6.382, 20.126], [6.958, 9.142, 23.298], [5.651, 10.026, 16.455], [8.708, 6.558, 22.199], [5.205, 1.307, 22.196], [6.708, 2.225, 19.213], [5.205, 6.556, 22.2], [8.275, 3.958, 19.237], [10.35, 4.645, 19.618], [6.705, 0.128, 18.072], [3.587, 6.63, 14.062], [3.631, 6.021, 18.133], [1.704, 10.437, 23.667], [10.377, 5.813, 18.024], [10.46, 5.15, 21.72], [1.381, 3.659, 16.418], [10.457, 9.145, 23.299], [1.705, 6.557, 22.203], [10.453, 10.399, 21.715], [1.985, 1.278, 20.035], [3.77, 9.49, 17.659], [3.454, 10.394, 21.712], [10.457, 3.893, 23.301], [6.957, 2.42, 21.909], [1.704, 2.743, 23.724], [5.179, 1.196, 20.065], [0.178, 7.72, 19.226], [1.137, 9.95, 14.9], [1.824, 3.958, 19.434], [8.708, 7.994, 23.726], [9.926, 6.635, 12.178], [5.205, 10.435, 23.669], [7.187, 9.555, 19.711], [10.457, 7.675, 21.908], [6.975, 7.642, 18.95], [3.814, 4.766, 12.681], [8.704, 10.436, 23.673], [0.546, 0.366, 13.151], [8.707, 1.307, 22.198], [3.457, 9.143, 23.297], [5.011, 7.582, 18.352], [1.706, 7.997, 23.727], [5.599, 3.893, 19.706], [5.124, 6.309, 20.125], [6.958, 10.393, 21.713], [3.455, 7.669, 21.911], [5.043, 9.04, 19.78], [8.949, 6.327, 20.125], [3.772, 5.345, 15.498], [5.085, 4.201, 16.721], [10.456, 2.427, 21.906], [3.276, 10.255, 19.623], [0.929, 8.257, 17.289], [6.957, 7.67, 21.91], [8.703, 5.185, 23.67], [7.05, 5.589, 19.529], [1.647, 9.105, 19.642], [9.181, 0.422, 13.874], [5.206, 2.743, 23.723], [3.452, 5.142, 21.717], [3.736, 4.705, 19.646], [6.577, 2.797, 17.297], [6.954, 5.144, 21.715], [3.455, 2.42, 21.909], [5.204, 5.184, 23.673], [3.455, 3.892, 23.3], [8.708, 2.744, 23.726], [1.703, 1.309, 22.195], [10.4, 2.761, 18.436], [5.206, 7.994, 23.723], [6.956, 3.891, 23.298], [1.706, 5.186, 23.68], [1.838, 5.967, 16.777], [8.678, 3.818, 16.908], [2.461, 3.036, 12.186], [3.702, 3.27, 17.903], [6.303, 5.521, 17.59], [0.881, 4.561, 12.421], [1.746, 2.635, 17.839], [1.78, 0.734, 17.379], [8.286, 1.128, 20.019], [9.169, 9.063, 19.435], [4.094, 0.221, 15.275], [8.154, 4.151, 14.646], [1.825, 0.459, 11.39], [2.083, 9.404, 16.384], [9.224, 4.351, 12.692], [6.924, 10.07, 14.94], [2.294, 1.457, 13.756], [10.43, 0.486, 19.402], [5.876, 8.692, 11.614]]}, "structure_after_r2SCAN": {"cell_angstrom": [10.5, 10.5, 29.0], "elements": "Si O Si Si Si O O O O Si O O Si O O O O O Si O O Si O O Si Si O Si O Si O O O O Si O O Si O Si O O O Si Si O Si Si Si O Si O O O Si O O O O O O O O Si O O O O O Si O O O Hf Hf Hf Hf Hf Hf O Hf O Hf O O O O O Hf Hf O O O O Hf O O O Hf O O O O O Hf O O O O Hf Hf Hf Hf O O O O O O O O Hf O Hf O O O Hf O O O O Hf O O O O Hf O Hf O O Hf O Ca Ca Ca O O O Nb O O O O O O Nb Ca O O Ca Ca", "tags": "1111011000111011111000110010011000100100011110010011110001100100001101111212212111112121222112222111121212112122121122111121122111221122222212221111111111111111111", "positions_angstrom": [[9.433, 8.108, 11.866], [0.023, 9.219, 12.152], [5.112, 5.239, 11.95], [2.271, 7.238, 9.552], [8.864, 7.868, 6.432], [10.26, 2.102, 12.178], [1.515, 6.072, 10.388], [5.533, 2.681, 6.769], [7.373, 4.471, 6.129], [2.384, 2.802, 8.985], [5.46, 3.478, 14.613], [9.283, 3.809, 10.364], [6.743, 3.627, 13.719], [10.433, 10.126, 8.66], [4.13, 10.07, 10.434], [9.116, 1.332, 9.906], [8.96, 8.2, 10.336], [3.49, 1.957, 9.812], [7.784, 7.492, 9.448], [9.747, 3.645, 5.48], [7.304, 3.575, 8.573], [9.928, 2.061, 5.86], [6.59, 4.716, 12.485], [8.139, 8.306, 12.857], [4.35, 5.27, 8.889], [6.373, 3.944, 7.28], [2.386, 8.396, 10.654], [0.784, 9.171, 7.648], [3.167, 4.187, 8.77], [1.144, 6.029, 11.999], [2.15, 6.823, 12.925], [6.188, 0.344, 5.75], [8.029, 0.079, 7.596], [1.421, 7.861, 8.334], [10.118, 2.401, 10.614], [2.064, 2.247, 7.522], [4.922, 0.519, 8.103], [6.031, 1.257, 12.14], [10.311, 8.581, 6.511], [8.949, 4.845, 6.262], [3.718, 6.763, 8.969], [3.416, 9.538, 12.83], [2.046, 7.044, 15.536], [8.512, 4.531, 9.122], [4.674, 0.87, 9.65], [1.906, 10.106, 6.965], [2.13, 1.106, 6.388], [7.711, 9.685, 13.655], [5.07, 1.144, 6.603], [5.334, 5.141, 7.621], [3.546, 0.448, 13.707], [4.964, 6.682, 12.705], [5.951, 1.373, 10.513], [7.968, 5.886, 9.751], [7.746, 10.481, 5.99], [3.649, 1.097, 5.805], [9.071, 6.394, 5.757], [5.13, 5.09, 10.316], [7.03, 2.29, 12.801], [9.815, 1.931, 7.49], [0.899, 1.515, 5.39], [4.501, 1.389, 12.721], [9.45, 4.824, 7.819], [9.256, 0.728, 8.428], [8.181, 7.773, 7.917], [7.981, 8.925, 5.55], [4.708, 7.257, 15.7], [6.61, -0.211, 12.53], [8.751, 1.072, 5.273], [2.754, 9.789, 11.318], [6.345, 7.972, 9.807], [1.074, 2.776, 9.932], [0.406, 5.695, 19.672], [6.046, 8.412, 22.849], [5.187, 9.191, 16.006], [7.796, 5.828, 21.75], [4.294, 0.576, 21.747], [5.894, 1.513, 18.814], [4.294, 5.825, 21.751], [7.399, 3.22, 18.819], [9.475, 3.874, 19.265], [5.908, -0.655, 17.705], [3.501, 6.185, 14.273], [2.542, 5.501, 17.853], [0.793, 9.707, 23.218], [9.479, 4.915, 17.576], [9.549, 4.419, 21.271], [0.302, 2.739, 16.065], [9.545, 8.414, 22.85], [0.794, 5.826, 21.754], [9.542, 9.668, 21.266], [1.08, 0.514, 19.654], [3.147, 8.763, 17.161], [2.543, 9.663, 21.263], [9.545, 3.162, 22.852], [6.046, 1.689, 21.46], [0.792, 2.013, 23.275], [4.244, 0.474, 19.564], [-0.786, 6.908, 18.608], [0.811, 9.495, 14.83], [0.972, 3.232, 19.101], [7.796, 7.263, 23.277], [10.072, 6.626, 12.141], [4.294, 9.704, 23.22], [6.31, 8.743, 19.334], [9.546, 6.945, 21.46], [6.067, 6.944, 18.37], [3.852, 4.491, 12.577], [7.793, 9.705, 23.224], [0.352, 0.278, 13.27], [7.796, 0.577, 21.749], [2.545, 8.412, 22.848], [4.072, 6.835, 17.853], [0.795, 7.266, 23.278], [4.732, 3.174, 19.198], [4.264, 5.612, 19.67], [6.047, 9.662, 21.264], [2.544, 6.938, 21.462], [4.153, 8.263, 19.361], [8.038, 5.603, 19.654], [3.005, 4.5, 15.223], [4.423, 3.386, 16.318], [9.544, 1.696, 21.457], [2.527, 9.641, 19.098], [-0.328, 7.404, 16.662], [6.046, 6.939, 21.46], [7.792, 4.454, 23.221], [6.164, 4.865, 19.085], [0.866, 8.383, 18.632], [8.922, 0.189, 13.91], [4.295, 2.012, 23.274], [2.541, 4.411, 21.268], [2.858, 4.047, 19.187], [5.853, 2.022, 16.898], [6.042, 4.413, 21.266], [2.544, 1.689, 21.46], [4.293, 4.454, 23.224], [2.544, 3.161, 22.851], [7.796, 2.013, 23.277], [0.792, 0.578, 21.746], [9.579, 1.938, 18.199], [4.295, 7.264, 23.274], [6.045, 3.16, 22.849], [0.795, 4.455, 23.23], [0.965, 5.074, 16.258], [8.335, 2.977, 16.526], [2.366, 2.872, 12.278], [2.79, 2.688, 17.441], [5.214, 4.905, 17.225], [0.9, 4.532, 12.497], [0.938, 1.879, 17.556], [1.266, 0.027, 17.191], [7.425, 0.383, 19.611], [8.284, 8.282, 19.03], [4.284, 0.15, 15.083], [8.112, 3.945, 14.477], [1.73, 0.475, 11.47], [1.207, 8.514, 16.352], [9.196, 4.48, 12.613], [6.831, 9.288, 14.925], [2.16, 1.239, 13.899], [9.55, -0.305, 19.002], [5.482, 8.49, 11.641]]}, "run_times": ["melt and quench of 2 cells with the learned potential PET-MAD, 64 runs (163 atoms): 3,437 to 7,328 s each on 4 vCPUs (AMD EPYC).", "r²SCAN relaxation, 128 runs (163 atoms): 124 to 927 s each on 16 vCPUs (AMD EPYC, Intel Xeon).", "HSE06 single point, 4 runs (163 atoms): 582 to 1,084 s each on 16 vCPUs (AMD EPYC, Intel Xeon)."]}